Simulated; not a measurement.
{"formula": "ZnNi2WO6", "space_group": "R3", "property": "effective masses", "method": {"name": "r²SCAN+U without spin–orbit coupling or phonons, as the bare bands' conductivity masses, averaged over each edge's carriers at 300 K", "program": "The DFT code and BoltzTraP2 26.3.1", "known_error": "We have no test on magnets or on bands as narrow as its electrons' and holes', whose masses depend strongly on the functional and the U, and whose real carriers often hop as small polarons."}, "notes": ["A carrier's mass is the harmonic mean over directions.", "The distance to the next band is the least at one k-point, among the states within 0.1 eV of the edge.", "Spin–orbit coupling on its heavy atoms can change the masses markedly.", "The moments are held in their order, which a real crystal may have lost at 300 K. Another order, even of nearly the same energy, can halve or double a heavy mass.", "Values are capped at 50 mₑ. A heavier mass is only rough, and the interpolation's noise can make it far too light.", "These masses can depend strongly on the U, and with the same U two codes differed by a quarter in one of our tests. Real carriers in such a crystal may hop as small polarons, which are left out.", "The remaining notes are on the crystal's structure and ground state.", "In our tests on oxides of divalent Mn or Ni, the gap in r²SCAN with a U was mostly too narrow, by up to 1.8 eV.", "r²SCAN+U can choose the wrong magnetic order, or give one to a crystal that really has none."], "values": {"electron_mass_mₑ": 4.8, "electron_masses_by_direction_mₑ": {"in the ab plane": 3.7, "along c": 12}, "electron_density_of_states_mass_mₑ": 8.3, "effective_density_of_conduction_states_at_300_K_per_cm3": 6e+20, "distance_to_the_next_conduction_band_of_its_spin_eV": 0.11, "hole_mass_mₑ": 3.8, "hole_masses_by_direction_mₑ": {"in the ab plane": 2.6, "along c": "over 50"}, "hole_density_of_states_mass_mₑ": 8.1, "effective_density_of_valence_states_at_300_K_per_cm3": 5.8e+20, "distance_to_the_next_valence_band_of_its_spin_eV": 0.0}, "structure": {"cell": {"a": 5.122, "c": 13.944}, "sites": [["Zn", "3a", 0, 0, 0], ["Ni", "3a", 0, 0, 0.2232], ["Ni", "3a", 0, 0, 0.724], ["W", "3a", 0, 0, 0.522], ["O", "9b", 0.0216, 0.6843, 0.1286], ["O", "9b", 0.0441, 0.3734, 0.2879]], "relaxed_in": "r²SCAN+U (U = 2.4 eV on Ni and 3 eV on W)", "starting_structure": "a calculated one, made by putting other elements into a structure from the Materials Project or the Crystallography Open Database and relaxing it with the learned potential PET-OMat"}, "ground_state": {"method": "r²SCAN+U", "program": "dft", "energy_above_hull_meV_per_atom": 50, "magnetic_order": "antiferromagnetic"}, "notes_on_the_results": {"notes": ["Holes: 2.57 mₑ in the ab plane and 110 along c, with a harmonic mean of 3.82. Their density-of-states mass, with all bands and valleys, is 8.13 mₑ. At the edge's own wavevector, the next band of its spin lies 0.32 eV lower. Among the states within 0.1 eV of the edge, that vertical distance falls to zero.", "The magnetic cell is twice as large as the crystal's primitive cell. That folds the bands, so the next band can be the same one, brought from another wavevector."]}, "run_times": {"this_property": ["r²SCAN+U single point with band energies, 6 runs (20 atoms, 256 k-points, spin-polarised): from 17 s (bands at 1 k-point) to 86 s (bands at 320 k-points) on 16 vCPUs (AMD EPYC), summing to 4.9 min.", "BoltzTraP2, band interpolation and Boltzmann transport (20 atoms, 16 bands, 341 irreducible k-points): 10 s on 4 vCPUs (AMD EPYC).", "Together these used 79 vCPU-minutes."]}}